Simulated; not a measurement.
{"material": "an amorphous solid of 33.9% Na₂O, 66.1% SiO₂ by moles", "nominal_atomic_percent": {"Na": 22.6, "O": 55.37, "Si": 22.03}, "how_its_cells_were_made": "The learned potential PET-MAD-S 1.6 cooled 6 melts of about 98 atoms (starting temperature 3600 to 4000 K) at 79 to 87 K/ps, with its pressure corrected to DFT's, to 45% of their starting temperature, and then to 300 K in a few ps. VASP, in r²SCAN+rVV10 without spin, then relaxed each glass's atoms and volume at 0 K. Springs kept the hot anions from pairing. So fast a quench leaves more disorder than a real glass has, and the composition may really crystallise or unmix.", "cell": "Number 5 of 6. One cell's values scatter about the glass's.", "atoms_in_the_cell": {"Na": 22, "O": 55, "Si": 22}, "structure": {"method": "A learned potential's quench, last relaxed in r²SCAN+rVV10 by our DFT code.", "cubic_cell_side_angstrom": 11.221, "positions_angstrom": {"Na": [[1.98, 4.78, 2.01], [11.21, 2.86, 6.26], [0.72, 7.55, 0.02], [2.52, 8.13, 3.45], [9.07, 8.02, 5.42], [3.56, 5.89, 5.04], [10.36, 8.69, 9.04], [10.91, 10.34, 3.61], [3.45, 9.47, 10.16], [3.27, 1.69, 0.18], [4.5, 0.56, 2.92], [5.97, 0.16, 10.06], [10.18, 7.84, 2.18], [1.83, 3.79, 9.41], [8.2, 4.83, 2.34], [8.55, 3.3, 11.0], [3.15, 1.58, 8.2], [7.38, 1.16, 1.96], [8.1, 9.58, 0.29], [5.02, 9.15, 1.93], [7.69, 9.7, 7.45], [0.01, 2.52, 0.3]], "O": [[3.98, 4.58, 0.72], [0.8, 0.25, 1.91], [5.2, 7.02, 0.73], [4.97, 7.5, 9.32], [10.43, 0.56, 10.51], [1.6, 1.5, 9.91], [8.9, 1.65, 8.77], [0.4, 10.89, 8.3], [1.02, 4.93, 5.09], [4.03, 3.09, 9.49], [4.25, 8.04, 4.83], [7.88, 0.87, 11.09], [1.24, 10.2, 10.78], [6.45, 10.5, 3.05], [9.86, 4.02, 4.13], [3.44, 6.31, 7.61], [6.23, 3.8, 10.8], [2.41, 0.85, 3.94], [7.36, 7.28, 10.29], [8.75, 4.1, 8.02], [10.1, 9.32, 6.8], [5.46, 9.5, 6.78], [0.08, 1.94, 3.69], [10.78, 3.97, 9.84], [10.35, 6.34, 5.21], [2.99, 8.93, 7.56], [5.24, 2.16, 1.47], [5.92, 4.79, 2.07], [1.93, 2.62, 1.86], [8.59, 10.26, 9.31], [0.94, 10.68, 5.66], [5.83, 6.97, 6.75], [1.04, 8.88, 1.91], [8.79, 1.58, 4.05], [10.04, 0.73, 6.29], [0.06, 5.84, 2.66], [4.27, 10.95, 8.65], [7.89, 2.17, 6.39], [9.72, 7.95, 0.01], [6.49, 2.66, 8.5], [1.3, 7.19, 6.57], [11.12, 5.05, 7.49], [8.91, 9.35, 3.47], [3.53, 11.06, 6.06], [3.6, 6.25, 2.74], [3.21, 10.44, 1.32], [1.56, 7.44, 9.25], [8.74, 5.45, 0.41], [9.41, 2.77, 1.82], [1.88, 1.89, 6.4], [7.76, 10.86, 5.39], [5.62, 5.06, 8.53], [6.92, 8.5, 4.9], [9.53, 6.32, 9.19], [5.81, 9.33, 11.03]], "Si": [[9.86, 2.57, 3.3], [8.61, 0.99, 5.56], [7.5, 9.84, 4.05], [10.96, 10.64, 6.82], [2.3, 7.51, 7.87], [4.63, 5.81, 1.65], [8.0, 2.67, 7.94], [8.89, 0.47, 9.93], [5.89, 7.8, 10.65], [0.66, 0.23, 9.83], [4.06, 10.15, 7.31], [2.16, 0.59, 5.57], [5.52, 8.24, 5.72], [5.49, 3.65, 9.33], [8.86, 6.71, 10.7], [5.0, 6.46, 8.07], [0.36, 5.95, 6.25], [1.4, 1.49, 2.81], [5.35, 3.64, 0.96], [10.04, 4.84, 8.76], [1.63, 10.2, 1.2], [10.94, 5.26, 4.06]]}}, "density": {"method": "The volume that VASP's r²SCAN+rVV10 gave after the learned potential's quench.", "known_error": "It was 4% from the measured density (root mean square) in 45 oxide glasses and dense films.", "g_per_cm3": 2.35}, "thermal_conductivity": {"method": "Calculated by the harmonic theory of Allen and Feldman, in r²SCAN+rVV10 without spin, by our plane-wave PAW DFT code. That relaxed the cell's atoms again at its volume, to 0.003 eV/Å, and found its force constants by perturbation theory, at 500 eV and Γ. They were interpolated to 4×4×4 wavevectors, with the long-ranged forces of the Born charges. A mode's diffusivity sums its couplings to the others by the heat flux, and we gave that sum's delta function a Gaussian's standard deviation of 1.2 meV, which is four spacings of the lower half of the modes. The modes have Bose–Einstein statistics, and the structure is frozen at every temperature. Anharmonicity, the long free paths of sound waves, any electrons' heat and a film's interfaces are left out.", "known_error": "It usually reads low, and it failed its check on films. For about 55 bulk oxide glasses at room temperature, it gave a median 0.8 of the measured value, and 0.65 to 1.1 for eight in ten. About a quarter of those were measured as diffusivities, which we multiplied by our own heat capacities. For 19 oxide and nitride films the median was 0.8 too, but that range was 0.5 to 1.6, and it predicted the changes between one laboratory's films no better than assuming none. In–Zn and In–Ga–Zn oxides read 0.45 to 0.75, and no oxide of Hf or Zr could be checked. Other temperatures are nearly unchecked, and the cold values can be much lower still, as Si₃N₄'s was at 100 K.", "cautions": ["Some of these results are doubtful; see the notes after them."], "at_300_k_w_per_m_k": 0.774, "along_x_y_and_z_at_300_k_w_per_m_k": [0.778, 0.749, 0.795], "by_temperature_w_per_m_k": {"100 K": 0.47, "150 K": 0.601, "200 K": 0.681, "250 K": 0.735, "300 K": 0.774, "400 K": 0.826, "500 K": 0.859, "600 K": 0.88}, "notes_on_the_results": {"cautions": ["In this cell, some interpolated modes away from Γ are imaginary, and are left out."]}}, "dielectric_response": {"method": "Perturbation theory in r²SCAN+rVV10 by our DFT code, on a shifted 2×2×2 mesh, with the ions' part from the harmonic modes at Γ. One soft mode can dominate that part in a cell.", "known_error": "These weren't themselves checked against measurements. In 356 oxide cells both constants were a median 2% above those of a method in VASP, whose static constant erred by about 25% against measured oxides. That one was 1.6 to 1.8 times too high for five of nine films with much La or Zr, and only 0.4 to 0.6 of the four highest measured constants, those of Nb₂O₅, SrTa₂O₆, LaLuO₃ and a bismuth borate.", "electronic_dielectric_constant": 2.21, "static_dielectric_constant": 7.28, "mean_born_charges_e": {"Na": 1.05, "O": -1.58, "Si": 2.9}}, "run_times": ["r²SCAN+rVV10 relaxation, perturbation theory with a field and Allen–Feldman sums in our DFT code (99 atoms): 573 s on 16 vCPUs (AMD EPYC)."]}